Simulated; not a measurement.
{"formula": "CsAg2Sc3Te6", "space_group": "C2/m", "property": "band gap", "method": {"name": "HSE06, without phonons or spin–orbit coupling, but for the values that name the coupling", "program": "dft", "known_error": "In our tests on 80 compounds of Cu or Ag, HSE06 missed the measured gap by 0.35 eV on average, and was usually too narrow."}, "notes": ["HSE06's band edges were sought on its k-mesh, at points where the ground state's bands lie at or near their edges, and where its own levels pointed to a narrower gap. So a place that symmetry doesn't fix is usually taken from those bands, and is only rough.", "The change that spin–orbit coupling makes to the gap is from HSE06 made self-consistent with it.", "Coordinates of k are in the reciprocal axes of the conventional cell."], "structure": {"cell": {"a": 17.69, "b": 4.208, "c": 10.724, "beta": 111.07}, "sites": [["Cs", "2a", 0, 0, 0], ["Ag", "4i", 0.2887, 0, 0.0856], ["Sc", "2c", 0, 0, 0.5], ["Sc", "4i", 0.2879, 0, 0.363], ["Te", "4i", 0.1456, 0, 0.4397], ["Te", "4i", 0.3008, 0, 0.833], ["Te", "4i", 0.4367, 0, 0.2986]], "relaxed_in": "r²SCAN+rVV10", "starting_structure": "a calculated one, made by putting other elements into a structure from the Materials Project or the Crystallography Open Database and relaxing it with the learned potential PET-OMat"}, "values": {"band_gap_eV": 0.94, "gap_type": "indirect", "valence_top_at": "Γ", "conduction_bottom_at": "zone-boundary point k = (0.5, 0.5, 0)", "least_direct_gap_eV": 1.31, "least_direct_gap_at": "near k = (0.27, 0, 0.2)", "band_gap_with_spin_orbit_eV": 0.73, "least_direct_gap_with_spin_orbit_eV": 1.17}, "ground_state": {"method": "r²SCAN+rVV10", "program": "dft", "energy_above_hull_meV_per_atom": 6, "band_gap_eV": 0.53, "band_gap_with_spin_orbit_eV": 0.35, "magnetic_order": "none"}, "run_times": {"this_property": ["HSE06 single point with band energies (12 atoms, 60 k-points, bands at 5 k-points): 41 s on 32 vCPUs (Intel Xeon).", "HSE06 single point with band energies (12 atoms, 15 k-points, bands at 2 k-points): 27 s on 16 vCPUs (Intel Xeon).", "HSE06 single point (12 atoms, 60 k-points): 37 s on 32 vCPUs (Intel Xeon).", "HSE06+SOC single point with band energies (12 atoms, 15 k-points, bands at 2 k-points): 2.9 min on 32 vCPUs (Intel Xeon).", "Together these used 2.4 vCPU-hours."]}}